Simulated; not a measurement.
{"defect": "a dangling bond on Si, backed by one Ge, one O and one Si", "passivant": "NH₂", "place": "0.6 Å into the Si₀.₅Ge₀.₅ from interface 1, the upper (001) face of Si₀.₅Ge₀.₅ under SiO₂", "stack": "HfO₂/SiO₂ on Si₀.₅Ge₀.₅(001)", "series": ["one dangling bond's passivants (at H102, a dangling bond on Si, backed by one Ge, one O and one Si) in a stack of HfO₂/SiO₂ on Si₀.₅Ge₀.₅(001), by the passivant", "NH₂, at the dangling bond that H102 leaves in a stack of HfO₂/SiO₂ on Si(001), and in stacks of the same bonding, by the channel's share of Ge"], "model": "The clean cell has 289 atoms and is 10.9 × 10.9 Å in the plane. It repeats 16 Å of Si₀.₅Ge₀.₅, 6 Å of amorphous SiO₂, 10 Å of amorphous HfO₂ and 6 Å of amorphous SiO₂, with no vacuum. The cell is a periodic stack of 16 Å of Si₀.₅Ge₀.₅(001), at Si's r²SCAN lattice in the plane, and 10 Å of amorphous HfO₂, of about 9.5 g/cm³, with 6 Å of amorphous SiO₂ between them on each side. The alloy is ordered, and its outermost plane on each face is all Si. The channel's two faces have 24 Si–O and 4 Si–H bonds, and 2 Si–Si between their own atoms. The film has just enough oxygen to close every shell. The learned potentials NEP89 and PET-MAD melted the film and cooled it over about 160 ps, with restraints that kept the faces' chosen bonds, the layers and a small dipole, and kept it from crystallising. It was chosen from several such quenches for a clean gap and a weak field in the channel, in r²SCAN, as HfO₂/SiO₂ on Si(001), whose elements were then changed. r²SCAN made and undid 12 defects in it, to let it settle, and relaxed its atoms and its period. A real interface has many local structures, and this is only one model.", "method": "Plane-wave PAW DFT in our DFT code, with waves that fade out about a cutoff of 510 eV and end at 561, the one k-point (¼, ¼, ¼) and 0.01 eV of Gaussian smearing. The meta-GGA r²SCAN and the screened hybrid HSE06 each relaxed all the atoms, at a fixed lattice. The learned potential PET-MAD, which knows no charge, relaxed 12 starts of the bare defect and 60 with the passivant, and proposed their forms. Rough neutral single points, and then the relaxed states' orbitals, suggested which charges could be stable with the Fermi level between about -1.6 and 2.5 eV on HSE06's scale below. No charge past ±4 was tried, nor past ±2 in a cell that differs from the clean one only by an O atom or an added H. r²SCAN relaxed the likeliest forms, and any that were built by rule, with the charge +1, 0 or −1 when bare and +2, +1 or 0 with the passivant. In each charge that the passivated one held, it also relaxed any new form among the lowest two that another learned potential found from those forms and 32 or more distortions. For the passivated defect that search had two rounds, whose starts and forms are counted together, repeats included. The second had more and other distortions, and handed up to twice as many forms to r²SCAN. HSE06 relaxed the lowest of them, and further starts. Each charge's lowest state was then solved again with a free spin and a search for lower electronic states. A charge counts only if it stays at the defect, and its periodic images are removed by this study's own solution of Komsa and Pasquarello's model for layered dielectrics. The single points are only of the charges that HSE06 holds. So small a cell can't show a shallow level. A layer's band edges are calculated apart, in the same functional on a k-mesh, and lined up by the potential at its inner atoms. They are the bulk material's, and lack a thin layer's confinement, though a monolayer's are those of the lone sheet. A crystal's have r²SCAN's shift from spin–orbit coupling, which nothing else has, and a glass's lie in the tails of its bands. No energy has vibrations or temperature.", "known_errors": "Against 10 measured activation energies of H₂'s reaction with dangling bonds and of the H's loss, with zero-point terms, HSE06 was 0.35 eV off on average (16% of their size). That missed our marks, but beat predicting no change between like cases. The others' mean misses were: HISS 0.36 eV (17%), r²SCAN 0.39 eV (18%). At the Si and Ge of a channel, its barriers counted from H₂ in the gas were on average 0.33 eV too low (21%), and its energies to free an H atom 0.48 eV too high (18%). Some of the measured barriers count from H₂ dissolved in the oxide, which could move that first error by 0.1 eV (6%) either way. Those are all in Si, SiGe, SiC or SiO₂, and no other material's, passivant's or step's energy was checked. r²SCAN's anharmonic X–H stretches were on average 2.6% from 12 measured ones, some of them on free surfaces. That failed our check, as it did no better between like cases than predicting no change. Against 10 measured levels of dangling bonds at Si and SiC under SiO₂, HSE06 was 0.58 eV off on average (28% of the gap). That failed our check, as it did no better between like cases than predicting no change. On Si its +1/0 levels were on average 0.31 eV too low (28%), and its 0/−1 levels 0.13 eV too high (12%). On SiC those of a C adatom over a second-layer C, which may not be the measured centre, were 2.01 eV too high (62%). Against 46 measured levels of main-group defects in bulk crystals, placed in the middle of such stacks' channels, HSE06 gave a value for 43, and was 0.13 eV off on average (7% of the gap). That missed our marks, but beat predicting no change between like cases. Against 24 measured levels of transition metals placed likewise, HSE06 was 0.18 eV off on average (13% of the gap). That passed our check. Against 9 measured levels in insulators, which are less surely assigned, HSE06 gave a value for 7, and was 0.54 eV off on average (8% of the insulator's calculated gap), mostly too low. That missed our marks, but beat predicting no change between like cases. Against 36 measured valence offsets at insulators, HSE06 was 0.73 eV off on average (36% of their size), mostly too low. That missed our marks, but beat predicting no change between like cases. HSE06's isotropic hyperfine couplings were a median of 22% from 9 measured ones. That missed our marks, but beat predicting no change between like cases. This stack's HSE06 barrier for holes from amorphous HfO₂ into amorphous SiO₂, as a mean over its interfaces, is 0.54 eV (53%) under the median of 2 laboratories' measurements. This stack's HSE06 barrier for electrons from Si₀.₅Ge₀.₅ into amorphous SiO₂, as a mean over its interfaces, is 0.75 eV (24%) under one laboratory's measurement. A 4×4 k-mesh moved r²SCAN's formation energies of seven defects by up to 0.03 eV (about 1%) in a stack on Si that is 12 Å wide, and a Si vacancy's by 0.18 eV (about 5%) in one of 11 Å. The search for forms had one round unless the method says two, and it can miss a lower one, above all in a glass. After one round, a harder search put some charge over 0.1 eV lower in r²SCAN in 18 of 70 random defects, by 0.55 eV on average (19% of those formation energies) and up to 1.3. After two, a third round did so in 8 of 50 others, by 0.47 eV on average (23% of those formation energies) and up to 1.0. A state with fewer than two unpaired electrons had our DFT code's light search for lower electronic states, and its standard one lowered none of 180 such states. In 139 defects, VASP's r²SCAN levels on the same structures differed by 0.02 eV on average (0.8% of the first layer's HSE06 gap). In 73 cases drawn at random, a wider search from another seed found a passivated form over 0.1 eV lower in r²SCAN for 21, by up to 3.44 eV (74% of its binding energy). In 69 cases, VASP's r²SCAN binding energy on the same structures differed by 0.03 eV on average (0.5%).", "notes": ["The stack was built round an H atom at this site, so a larger passivant may have less room than one that was there as the insulator grew.", "In each charge the search preferred forms in which the passivant stays as a cap on that atom. One with other bonds can be lower.", "Bare: At a level outside the gap of Si₀.₅Ge₀.₅, one of the two charges would in time give its carrier to those bands. It stays at the defect here, since this thin cell's gap is wider or its own atoms hold it.", "With the passivant: Other charges were tried only in r²SCAN, which gave none that HSE06 took up. This cell can't show a shallow level.", "With the passivant: The defect may have further levels in its own layer's wider gap, since a charge whose orbital lies in the bands of Si₀.₅Ge₀.₅ can't be kept on it here."], "conventions": "Edges, levels and orbitals count from each functional's own valence edge of Si₀.₅Ge₀.₅, where that layer comes nearest to the bare defect. A built-in field makes that edge vary with depth, which moves any energy that changes the charge. A binding energy is what it takes to remove the passivant, and a reaction energy is negative where passivation gives energy off. An energy at an edge or at mid-gap has the Fermi level there in Si₀.₅Ge₀.₅, and each defect in its lowest held charge. Atoms keep their numbers in the clean stack, added ones follow those, and z runs across the layers. Each near atom is at its periodic image nearest the defect, so a bond may cross the cell's edge. An IAO charge is an atom's charge in our DFT code's intrinsic atomic orbitals.", "band_edges_eV": {"HSE06": {"Si₀.₅Ge₀.₅": {"valence": 0.0, "conduction": 0.74}, "amorphous SiO₂": {"valence": -4.49, "conduction": 2.98}, "amorphous HfO₂": {"valence": -3.71, "conduction": 1.85}}, "HISS": {"Si₀.₅Ge₀.₅": {"valence": 0.0, "conduction": 0.98}, "amorphous SiO₂": {"valence": -5.02, "conduction": 3.52}, "amorphous HfO₂": {"valence": -4.18, "conduction": 2.18}}, "TASK": {"Si₀.₅Ge₀.₅": {"valence": 0.0, "conduction": 0.72}, "amorphous SiO₂": {"valence": -4.26, "conduction": 4.24}, "amorphous HfO₂": {"valence": -3.42, "conduction": 1.9}}, "r²SCAN": {"Si₀.₅Ge₀.₅": {"valence": 0.0, "conduction": 0.42}, "amorphous SiO₂": {"valence": -3.86, "conduction": 2.5}, "amorphous HfO₂": {"valence": -3.15, "conduction": 1.29}}, "G₀W₀ from HSE06, in the bulk crystal, on HSE06's scale, with no like correction to the defect's levels": {"known_error": "G₀W₀'s edges aren't shown to be better than the hybrids'. It has no vertex terms or vibrations, its gap of Si is 1.41 eV, or 26% over the 1.12 measured at room temperature, and a start from r²SCAN made seven crystals' gaps 6 to 15% narrower.", "Si₀.₅Ge₀.₅": {"valence": -0.55, "conduction": 0.43}}}, "binding_energy_eV": {"against a free NH₂ radical": {"with both in charge 0": {"HSE06": 3.88, "HISS": 3.99, "r²SCAN": 3.95}, "at the valence edge": {"HSE06": 3.88, "HISS": 3.93, "r²SCAN": 3.95}, "at mid-gap": {"HSE06": 3.88, "HISS": 3.99, "r²SCAN": 3.95}, "at the conduction edge": {"HSE06": 3.88, "HISS": 3.99, "r²SCAN": 3.95}}}, "reaction_energy_at_mid-gap_eV": {"exchanging atoms with N₂ molecules and H₂ molecules": {"HSE06": -2.4, "HISS": -2.63, "r²SCAN": -2.47}, "from NH₃, giving off 1/2 H₂": {"HSE06": -1.29, "HISS": -1.41, "r²SCAN": -1.48}}, "effect on the gap of Si₀.₅Ge₀.₅": {"bare, it is neutral across the gap; with the passivant, it is neutral across the gap": ["HSE06", "r²SCAN"], "bare, it has a deep level in the gap; with the passivant, it is neutral across the gap": ["HISS"]}, "lowest_held_charges_as_the_Fermi_level_rises_through_that_gap": {"bare": {"HSE06": ["0"], "HISS": ["+1", "0"], "TASK": ["0"], "r²SCAN": ["0"]}, "passivated": {"HSE06": ["0"], "HISS": ["0"], "r²SCAN": ["0"]}}, "charge_transition_levels_eV": {"bare": {"+1/0": {"HSE06": -0.01, "HISS": 0.05, "TASK": -0.22, "r²SCAN": -0.26}, "0/−1": {"HSE06": 0.83, "HISS": 1.13, "TASK": 0.8, "r²SCAN": 0.6}}, "passivated": "No deep level was found."}, "agreement_of_the_functionals": {"spread_of_the_binding_energy_at_mid-gap": "0.11 eV, or 3% of HSE06's binding energy", "all_give_the_reaction_with_the_elements_one_sign": true, "all_give_one_effect_on_the_gap": false}, "bare_at_mid-gap_in_HSE06": [{"charge": "0", "net_spin_moment_mu_B": 1, "atoms": [{"atom": "Si91", "bonds_angstrom": {"O97": 1.661, "Si88": 2.328, "Ge81": 2.351}, "bond_angles_degrees": [107.2, 107.5, 112.0], "iao_charge": 0.54, "iao_charge_in_the_clean_stack": 0.69}], "largest_move_of_a_host_atom_angstrom": {"within 5 Å": 0.07, "beyond": 0.04}, "hirshfeld_spins": {"Si91": 0.55}, "hyperfine_couplings_MHz": [{"atom": "Si91", "isotope": "Si-29", "isotropic": -494.7, "principal_values": [-626.2, -430.6, -427.4]}, {"atom": "Si88", "isotope": "Si-29", "isotropic": -34.6, "principal_values": [-48.7, -28.5, -26.6]}, {"atom": "O97", "isotope": "O-17", "isotropic": -26.0, "principal_values": [-39.0, -19.9, -19.2]}, {"atom": "Si80", "isotope": "Si-29", "isotropic": -27.0, "principal_values": [-33.9, -24.4, -22.8]}], "localised_orbitals": [{"eV": -0.42, "spin": "up", "filling": 1.0, "share_on_the_near_atoms": 0.74, "largest_shares": {"Si91": 0.37, "Ge81": 0.08, "Si88": 0.07}}], "included_correction_for_periodic_images_eV": 0.0}], "passivated_in_HSE06": [{"charge": "0", "net_spin_moment_mu_B": 0, "atoms": [{"atom": "N290", "bonds_angstrom": {"H291": 1.005, "H292": 1.007, "Si91": 1.703}, "bond_angles_degrees": [110.3, 117.9, 125.7], "iao_charge": -0.91}, {"atom": "H291", "bonds_angstrom": {"N290": 1.005}, "iao_charge": 0.3}, {"atom": "H292", "bonds_angstrom": {"N290": 1.007}, "iao_charge": 0.3}, {"atom": "Si91", "bonds_angstrom": {"O97": 1.675, "N290": 1.703, "Si88": 2.319, "Ge81": 2.327}, "bond_angles_degrees": [98.7, 105.7, 107.3, 108.9, 115.3, 121.3], "iao_charge": 0.97, "iao_charge_in_the_clean_stack": 0.69}], "new_bonds_angstrom": {"Si91–N290": 1.7, "N290–H291": 1.0, "N290–H292": 1.01}, "largest_move_of_a_host_atom_angstrom": {"within 5 Å": 0.1, "beyond": 0.05}, "included_correction_for_periodic_images_eV": 0.0, "near_atoms_angstrom": {"N290": [0.12, 0.16, 0.01], "H292": [0.99, -0.32, 0.2], "H291": [-0.09, 0.8, 0.75], "Si91": [-1.02, -0.64, -0.97], "O97": [-2.11, -1.74, -0.32], "O129": [-1.92, 0.05, 2.09], "O272": [-0.01, -1.92, 2.2], "Ge81": [0.45, -1.85, -2.31], "O101": [1.94, -2.54, 0.47], "Si88": [-2.3, 0.94, -2.07], "O103": [1.44, 2.88, 0.79], "O205": [-0.73, 2.35, 2.25], "Si217": [-1.46, -1.37, 2.75], "Si175": [-2.18, 1.63, 2.27], "Si119": [1.5, -2.53, 2.03], "Si92": [2.17, 2.93, -0.71], "Ge84": [3.1, 1.0, -1.86], "Si90": [1.53, -3.36, -0.89], "O107": [-3.05, 2.19, 1.01], "Si275": [0.21, 3.53, 1.64], "O106": [4.03, -0.47, 0.83], "O236": [2.74, -1.7, 2.71], "Si94": [-3.24, -2.86, -0.75]}}], "hydrogen's_vibrations_in_r²SCAN": {"charge": "0", "stretches_with_only_that_bond's_atoms_moving_per_cm": [{"bond": "N290–H292", "length_angstrom": 1.009, "with_H": {"harmonic": 3572, "anharmonic_fundamental": 3424}, "with_D": {"harmonic": 2610, "anharmonic_fundamental": 2531}}]}, "higher_forms_with_the_passivant": {"charge 0": {"r²SCAN": [{"eV_higher": 1.27, "net_spin_moment_mu_B": 0, "new_bonds_angstrom": {"Si91–N290": 1.9, "Si92–N290": 2.02, "N290–H291": 1.02, "N290–H292": 1.02}, "broken_bonds_angstrom": {"Si92–Si93": 3.73}}]}}, "charges_tried_and_not_held_with_the_passivant": {"r²SCAN": {"+2": "a hole lay in the stack's own filled states, wholly or in part", "+1": "a hole lay in the stack's own filled states, wholly or in part"}}, "run_times": ["r²SCAN relaxation in our DFT code, 6 runs (288 to 289 atoms): 192 to 660 s each on 16 vCPUs (AMD EPYC, Intel Xeon).", "search of the defect's forms with the learned potential PET-MAD, 3 runs (288 to 291 atoms): 291 to 545 s each on 16 vCPUs (AMD EPYC, Intel Xeon).", "r²SCAN single point with a search for lower states in our DFT code, 4 runs (288 to 289 atoms): 232 to 658 s each on 32 vCPUs (AMD EPYC, Intel Xeon).", "r²SCAN rough single points on the proposed forms in our DFT code, 5 runs (288 to 291 atoms): 217 to 343 s each on 16 vCPUs (AMD EPYC 9755, Intel Xeon, Intel Xeon 6975P-C).", "r²SCAN relaxation in our DFT code, 2 runs (288 atoms): 285 to 809 s each on 32 vCPUs (AMD EPYC, Intel Xeon).", "HSE06 relaxation in our DFT code, 4 runs (288 to 289 atoms): 28 to 46 s each on one H200.", "HSE06 single point with a search for lower states in our DFT code, 4 runs (288 to 289 atoms): 79 to 83 s each on one H200.", "HISS single point with a search for lower states in our DFT code, 4 runs (288 to 289 atoms): 82 to 107 s each on one H200.", "TASK single point with a search for lower states in our DFT code, 4 runs (288 to 289 atoms): 223 to 1,350 s each on 32 vCPUs (AMD EPYC, Intel Xeon).", "r²SCAN relaxation in our DFT code, 9 runs (291 atoms): 16 to 29 s each on one H100.", "relaxations with a learned potential, and not DFT, 2 runs (291 atoms): 10 to 15 s each on one shared H100.", "r²SCAN single point with a search for lower states in our DFT code (291 atoms): 22 s on one H100.", "HSE06 relaxation in our DFT code (291 atoms): 31 s on one H100.", "HSE06 single point with a search for lower states in our DFT code (291 atoms): 83 s on one H100.", "HISS single point with a search for lower states in our DFT code (291 atoms): 108 s on one H100.", "r²SCAN displacements of hydrogen in our DFT code (291 atoms): 1,129 s on 16 vCPUs (AMD EPYC 9755)."]}